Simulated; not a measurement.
{"formula": "Sc5GeS4", "space_group": "I4/m", "property": "barrier to an atom's migration", "of": {"atom": "S", "mechanism": "vacancy", "path": "the easiest"}, "method": {"name": "r²SCAN in a supercell, on paths from nudged elastic bands in the learned potential PET-MAD", "program": "The DFT code, with UPET 0.3.1 and ASE 3.30 for the paths", "known_error": ""}, "notes": ["The barrier is the least energy, above the lowest form of one isolated vacancy, at which the hops that were found join into an endless path. The energy to make the vacancy, its binding to other defects, and zero-point motion are left out.", "The supercell has 80 atoms and repeats every 11.8 Å, with the crystal's lattice held. The vacancy is neutral, since the crystal is a metal.", "The potential's own figures and the size corrections come from structures that the learned potential PET-MAD relaxed and DFT didn't. The potential was trained on r²SCAN.", "Each energy has its own size correction, for the strain between the defect and its periodic copies, which the potential finds in a cell of 320 atoms.", "The limiting hop is that of DFT's path, and needn't be the one that sets the potential's own barrier.", "Fixed settings of the search for hops, unless a run says otherwise: BFGS relaxes the defect's forms to 0.015 eV/Å or for 150 steps, whichever comes first. Each hop is first relaxed halfway along, in up to 5 of the roomiest ways past the atoms in between. Only hops that may bear on a barrier, and a few more, get a band, by one of those ways. Another way gets one only if its middle lies below that band's top, so a lower way can be missed. A band starts with 5 to 9 images between its ends, and has springs of 1 eV/Å² and the improved tangent. FIRE moves it to 0.3 eV/Å or for 25 steps, and then, with its top image climbing and looser limits for the others, to 0.04 eV/Å or for 80 steps. A band that passes a resting place is split there. A top image that hasn't settled is then moved on its own, by BFGS. A hop is given up if its ends relax to other places, if over 0.12 eV/Å is left on its top image, or if an atom jumps over 2.2 Å between images. In a larger cell BFGS relaxes each form and saddle to 0.01 eV/Å or for 110 steps, with a saddle kept from moving along its unstable mode, or along its band if none is found. It counts as lost there if its fastest atom's distance to one of its 4 nearest neighbours changes by over 0.3 Å. Any band still running 120 minutes into the search is stopped, and so is any relaxation at 180 minutes.", "Fixed settings of the denser bands in PET-MAD: up to 12 hops that still have no saddle, and may decide the easiest path or the barrier that was asked for, get such bands from two starts, and keep the lower. Those have 7 to 35 images between their ends, whatever number the run has set, and springs of 5 eV/Å². FIRE moves them whole for up to 250 steps, and only then do their top images climb, by BFGS. They are given up 220 minutes into the search, and in this potential the search's other two limits on time are 180 minutes longer than usual.", "Fixed settings of DFT's correction of a hop: it takes up to 10 quasi-Newton steps, which start from the potential's force constants and move no atom over 0.2 Å. They end once the next is predicted to change the energy by under 0.02 eV, or 0.06 after the last that is allowed, and that change is added. A saddle whose first forces reach 0.15 eV/Å (rms) is also tested by a step off it, if any step is left."], "structure": {"cell": {"a": 8.351, "c": 5.269}, "sites": [["Sc", "2a", 0, 0, 0], ["Sc", "8h", 0.2007, 0.4003, 0], ["Ge", "2b", 0, 0, 0.5], ["S", "8h", 0.0998, 0.6986, 0]], "relaxed_in": "r²SCAN", "starting_structure": "a calculated one from the Alexandria database"}, "values": {"barrier_eV": 2.98, "path_crosses_the_crystal": "along c", "hops_calculated_in_DFT": [{"between": "two S sites", "length_Å": 3.72, "saddle_above_the_lowest_form_eV": 2.98}, {"between": "two S sites", "length_Å": 3.71, "direction": "along ⟨120⟩", "saddle_above_the_lowest_form_eV": 3.13}, {"between": "two S sites", "length_Å": 3.74, "saddle_above_the_lowest_form_eV": 3.14}, {"between": "two S sites", "length_Å": 3.75, "direction": "along ⟨120⟩", "saddle_above_the_lowest_form_eV": 3.29}], "neighbours_of_the_moving_atom": {"at_the_limiting_saddle": "3 Sc at 2.33 to 2.68 Å, 1 more Sc at 2.73 Å and 1 Ge at 3.49 Å", "nearest_other_atom_there": "S at 3.08 Å", "nearest_Sc_there_had_they_not_moved": "1.88 to 2.94 Å", "nearest_Sc_when_it_is_on_its_lattice_site": "6 at 2.64 Å"}, "size_correction_in_the_barrier_eV": -0.03, "by_the_learned_potential_alone": {"barrier_eV": 2.89, "energies_along_the_limiting_hop_without_size_correction_eV": [0.0, 0.52, 1.66, 2.62, 3.0, 2.66, 1.74, 0.56, 0.0], "limiting_hop_bows_by_Å": 0.2}}, "ground_state": {"method": "r²SCAN", "program": "dft", "energy_above_hull_meV_per_atom": 5, "magnetic_order": "none"}, "notes_on_the_results": {"notes": ["On the potential's vacancy and saddle, r²SCAN found forces of 0.10 eV/Å (rms). Relaxing them in r²SCAN moved atoms by up to 0.20 Å. That took 1 step for the vacancy and 1 step for the saddle.", "Joining hops into one network in all three directions takes 3.14 eV, by a calculation that rests partly on structures which only the potential relaxed.", "In the supercell the potential has 2.91 eV for the saddle that limits its own easiest path, and on the same structures, with no atom moved, a second potential, PET-OMat, has 2.67 eV.", "The search follows a limited number of forms and hops, and can miss a lower path. Of 7 candidate hops, 4 were followed to a saddle. The search dropped 3 of the 7 beforehand, for lying over about 5 eV halfway or for sliding to another resting place."]}, "run_times": {"this_property": ["The learned potential PET-MAD, relaxations and nudged elastic bands for a vacancy's hops, then single points of the smaller cell in PET-OMat (79 atoms, at least 4 paths, minima and saddles relaxed again with 319 atoms): 4.6 min on 16 vCPUs (AMD EPYC).", "The learned potential PET-MAD, finite-difference Hessian to precondition DFT's steps, 5 runs (79 atoms): 65 to 83 s each on 4 vCPUs (AMD EPYC), summing to 6.2 min.", "r²SCAN single point, 10 runs (79 atoms, 36 k-points): 81 s to 3.6 min each on 16 vCPUs (AMD EPYC), summing to 19 min.", "Together these used 6.8 vCPU-hours."]}}